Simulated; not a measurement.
{"formula": "LiBeP", "space_group": "P4/nmm", "property": "Bader charges", "method": {"name": "r²SCAN, with Bader's analysis of the density", "program": "our DFT code", "known_error": "In our tests on over 100 crystals, our DFT code's and VASP's mean charges of an element differed by 0.01 e in the median, and by about 0.3 e at most, in perchlorates, where our DFT code's match a calculation with all the electrons."}, "notes": ["A Bader charge is not an oxidation state: in a salt it's usually smaller, and in an alloy it also counts how the atoms share the space.", "Our own script averages the atoms' charges, and gives any maximum of the density on a bond between two like atoms of a non-metal or metalloid to those atoms.", "The remaining notes are on the crystal's structure and ground state.", "The gap in r²SCAN is typically 20 to 30% too narrow, by our tests."], "values": {"mean_charges_e": {"Li": 0.88, "Be": 1.61, "P": -2.49}, "mean_basin_volumes_Å3": {"Li": 3.6, "Be": 2.2, "P": 33.3}}, "structure": {"origin_choice": 2, "cell": {"a": 3.608, "c": 6.003}, "sites": [["Li", "2c", 0.25, 0.25, 0.3535], ["Be", "2a", 0.75, 0.25, 0], ["P", "2c", 0.25, 0.25, 0.783]], "relaxed_in": "r²SCAN", "starting_structure": "a measured one from the Crystallography Open Database"}, "ground_state": {"method": "r²SCAN", "program": "our DFT code", "energy_above_hull_meV_per_atom": 0, "magnetic_order": "none"}, "run_times": {"this_property": ["Our DFT code, r²SCAN single point with Bader charges (6 atoms, 486 k-points): 7 s on 4 vCPUs (AMD EPYC)."]}}